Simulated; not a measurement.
{"formula": "Ce2PtGa", "space_group": "Amm2", "property": "plasma frequency and Fermi velocity", "method": {"name": "r²SCAN", "program": "The DFT code and BoltzTraP2 26.3.1", "known_error": "In our tests on 28 metals, its plasma frequencies missed the measured ones by 13% in the median and were mostly too high, most of all in the magnets Fe and FeSn, at 1.7 and 2.6 times the measured."}, "notes": ["BoltzTraP2 interpolated the bands from 448 irreducible k-points. The sums over the Fermi surface are at 300 K, without spin–orbit coupling. The plasma frequency is Drude's, unscreened. All electrons are taken to have one mean free path λ, which isn't calculated. Correlations that make electrons heavier are left out.", "These are the figures of the magnetic order that is given, and can change much with that order.", "Where Ce's 4f states lie at the Fermi level, their correlation can make the real velocity and plasma frequency far lower.", "The remaining notes are on the crystal's structure and ground state.", "r²SCAN leaves the 4f electron of trivalent Ce at the Fermi level, which can make an insulator a metal. A partly filled 4f shell has several states in r²SCAN, and a calculation can end in one that is up to 0.1 eV per atom above the lowest.", "r²SCAN can give a metal moments that are too large, or that the real one lacks, and can choose the wrong order."], "structure": {"cell": {"a": 4.361, "b": 4.122, "c": 11.084}, "sites": [["Ce", "2a", 0, 0, 0], ["Ce", "2b", 0.5, 0, 0.2847], ["Pt", "2a", 0, 0, 0.7206], ["Ga", "2b", 0.5, 0, 0.573]], "relaxed_in": "r²SCAN", "starting_structure": "a calculated one from the Open Quantum Materials Database"}, "values": {"plasma_frequency_eV": 2.09, "rms_fermi_velocity_1e5_m_per_s": 1.89, "resistivity_times_mean_free_path_1e-16_ohm_m2": 23.7, "lowest_plasma_frequency_eV": 1.77, "highest_plasma_frequency_eV": 2.29, "resistivity_times_mean_free_path_along_best_axis_1e-16_ohm_m2": 20.3, "resistivity_times_mean_free_path_along_worst_axis_1e-16_ohm_m2": 31.8}, "ground_state": {"method": "r²SCAN", "program": "dft", "energy_above_hull_meV_per_atom": 45, "magnetic_order": "antiferromagnetic"}, "notes_on_the_results": {"notes": ["The plasma frequency is 2.29 eV along b, 2.16 along a and 1.77 along c, with a root mean square of 2.09. On their own k-mesh, these sums have 1.16 states per eV and atom at the Fermi level.", "The resistivity times λ is 20.3 × 10⁻¹⁶ Ω m² along b, 21.9 along a and 31.8 along c, with a harmonic mean of 23.7."]}, "run_times": {"this_property": ["r²SCAN single point with band energies, 5 runs (8 atoms, 1,056 k-points, spin-polarised): from 66 s (bands at 189 k-points) to 2.3 min (bands at 320 k-points) on 16 vCPUs, summing to 7.7 min.", "BoltzTraP2, band interpolation and Boltzmann transport, 3 runs (8 atoms, 20 bands): from 4 s (189 irreducible k-points) to 9 s (448 irreducible k-points) on 4 vCPUs (AMD EPYC), summing to 20 s.", "Together these used 2.1 vCPU-hours."]}}